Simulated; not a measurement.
{"formula": "AgCuZnSiTe4", "space_group": "I-4", "property": "surface energy and band edges", "of": {"face": "(1 0 1)", "terminations": ["half a plane of Zn, with Te at 0.80 Å beneath it as cut", "half a plane of Zn, with Te at 0.66 Å beneath it as cut"]}, "method": {"name": "r²SCAN+rVV10 on a slab, with HSE06 for the band edges that are marked so", "program": "dft", "known_error": "In our tests on ten faces, ionisation energies were on average 0.4 eV off in HSE06 and 0.8 in r²SCAN, and up to 1.1 and 1.7 too low (MgO), and seven faces' affinities 0.3 and 0.4 eV off on average, and up to 0.9 and 1.2; the surface energy is untested."}, "notes": ["The cut leaves half of one plane on each side, and a face that ends in a whole plane can have very different values.", "The cut breaks 4.9 Zn–Te (2.68 Å), 2.4 Ag–Te (2.72 Å) and 2.4 Cu–Te (2.55 Å) bonds per nm², for the two new faces together.", "The slab's two sides differ, so its energy and stress are their means, and any pair of numbers is in the order of the terminations.", "The slab is bare and stoichiometric. A learned potential (PET-OMat) chose its cut and starting positions, from which r²SCAN+rVV10 relaxed it, with its middle held. A reconstruction may have been missed.", "The remaining notes are on the crystal's structure and ground state.", "The ground state's two gaps alone don't show whether spin–orbit coupling has inverted the bands.", "r²SCAN+rVV10 puts Cu's and Ag's filled d levels too high, so such a compound's gap is typically 0.6 to 1.1 eV too narrow, and can close.", "With spin–orbit coupling a gap in r²SCAN+rVV10 is usually too narrow, unless the bands are inverted, so it needn't be nearer the real one than the gap without."], "caution": "Some of these results are doubtful; see the notes after them.", "values": {"mean_surface_energy_J_per_m2": 0.46, "ionisation_energy_eV": [4.98, 4.82], "electron_affinity_eV": [4.51, 4.35], "ionisation_energy_hse06_eV": [5.34, 5.16], "electron_affinity_hse06_eV": [4.35, 4.18], "mean_tensile_surface_stress_averaged_over_directions_N_per_m": 0.0, "outer_atoms_move_out_from_slab_middle_A": [{"Zn": -2.24}, {"Zn": -2.0}]}, "structure": {"cell": {"a": 6.038, "c": 12.176}, "sites": [["Ag", "2a", 0, 0, 0], ["Cu", "2b", 0, 0, 0.5], ["Zn", "2c", 0, 0.5, 0.25], ["Si", "2d", 0, 0.5, 0.75], ["Te", "8g", 0.228, 0.2461, 0.6266]], "relaxed_in": "r²SCAN+rVV10", "starting_structure": "a calculated one from the Open Quantum Materials Database", "slab": {"atoms": 64, "thickness_A": 21.6, "surface_cell": {"a": 7.44, "b": 11.32, "gamma": 102.9}}}, "ground_state": {"method": "r²SCAN+rVV10", "program": "dft", "energy_above_hull_meV_per_atom": 28, "magnetic_order": "none"}, "notes_on_the_results": {"notes": ["Relaxing forms new Cu–Zn bonds of 2.62 Å.", "It moves Zn atoms by up to 2.6 Å, so the values are of a face that has rearranged, and may no longer end as it was cut.", "The values leave out spin–orbit coupling, which takes the crystal's gap from 0.46 to 0.29 eV, and can move both band edges. If it inverts the bands, the real face may have states that cross the gap.", "Another cut of this face gives 0.56 J/m², as the mean of its two sides."]}, "run_times": {"this_property": ["The learned potential PET-OMat, first guess at the structure, which DFT may not use (8 atoms): 13 s on 4 vCPUs (AMD EPYC).", "The learned potential PET-OMat, screening and relaxations of candidate slabs, 3 runs (at most 128 atoms): from 53 s (1 face) to 3.4 min (14 faces) on 16 vCPUs, summing to 5.2 min.", "r²SCAN+rVV10 single point, 20 runs: from 21 s (24 atoms, 9 k-points, cell with vacuum) to 5.2 min (64 atoms, 40 k-points, cell with vacuum) on 16 vCPUs (AMD EPYC), summing to 32 min.", "r²SCAN+rVV10 single point, 7 runs: from 19 s (8 atoms, 150 k-points) to 2.2 min (16 atoms, 84 k-points) on 4 vCPUs, summing to 5.3 min.", "r²SCAN+rVV10 relaxation in a fixed cell (24 atoms, 16 k-points, cell with vacuum, 4 steps): 78 s on 4 vCPUs (Intel Xeon 6975P-C).", "r²SCAN+rVV10 relaxation in a fixed cell, 7 runs (cell with vacuum): from 44 s (32 atoms, 16 k-points, 5 steps) to 6.9 min (80 atoms, 6 k-points, 12 steps) on 16 vCPUs (AMD EPYC), summing to 15 min.", "r²SCAN+rVV10 single point with band energies, 4 runs (cell with vacuum): from 74 s (32 atoms, 25 k-points, bands at 20 k-points) to 5.4 min (80 atoms, 12 k-points, bands at 14 k-points) on 16 vCPUs (AMD EPYC), summing to 12 min.", "r²SCAN+rVV10 single point with band energies (8 atoms, 75 k-points, bands at 1 k-point): 10 s on 4 vCPUs (AMD EPYC).", "HSE06 single point with band energies (8 atoms, 75 k-points, bands at 2 k-points): 28 s on 16 vCPUs (AMD EPYC).", "HSE06 single point, 3 runs: from 58 s (8 atoms, 75 k-points) to 12 min (24 atoms, 9 k-points, cell with vacuum) on 16 vCPUs, summing to 23 min.", "HSE06 single point, 2 runs (48 atoms, cell with vacuum): 38 min (6 k-points) and 49 min (4 k-points) on 32 vCPUs (AMD EPYC).", "Together these used 70 vCPU-hours.", "These runs were for 5 cuts of its faces together."]}}